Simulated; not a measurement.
{"formula": "Ti3NiAl2N", "space_group": "Fd-3m", "property": "shifts of the vibrations at Γ with pressure", "method": {"name": "harmonic modes at Γ, from force constants by perturbation theory in r²SCAN, in cells with 2% less and more volume, with the shape and atoms relaxed", "program": "The DFT code, with our own scripts for the modes and their slopes", "known_error": "In our only test on a metal, Sb, the slope was nearly twice the measured one, while in 14 insulators without moments, half of 62 measured slopes, all under 10 cm⁻¹ per GPa, were met within 0.4."}, "notes": ["A Grüneisen parameter is −d ln ν/d ln V, and a slope is that times the frequency over the bulk modulus, both at zero pressure and 0 K.", "In our tests, two codes' Grüneisen parameters differed by up to 0.15 for lines above 170 cm⁻¹, and mostly by up to 0.4 for those from 90 to 150, and none under 90 was compared. For a line near 90 cm⁻¹ that pressure softens fast, they were −5.9 and −4.4.", "In our tests on 20 non-magnetic metals in r²SCAN, 1.5 times the k-points along each axis changed the highest line's Grüneisen parameter by 3% or less in 18, and by 10 and 14% in the other two.", "The k-points can move a metal's low modes far: in our tests a denser mesh raised one by half in one metal, and made a large imaginary one real in another."], "caution": "Some of these results are doubtful; see the notes after them.", "structure": {"origin_choice": 2, "cell": {"a": 11.318}, "sites": [["Ti", "48f", 0.4397, 0.125, 0.125], ["Ni", "16c", 0, 0, 0], ["Al", "32e", 0.2074, 0.2074, 0.2074], ["N", "16d", 0.5, 0.5, 0.5]], "relaxed_in": "r²SCAN", "starting_structure": "a measured one from the Crystallography Open Database"}, "values": {"highest_mode_slope_cm-1_per_GPa": 4.7, "highest_mode_gruneisen_parameter": 1.51, "least_gruneisen_parameter_of_modes_from_50_cm-1": 0.93, "modes": [{"frequency_cm-1": 121, "symmetry": "T2u", "allowed_in": "neither Raman nor infrared", "gruneisen_parameter": 2.3, "slope_cm-1_per_GPa": 1.6, "kinetic_energy_and_motion": "Ni 73%, Al 19%"}, {"frequency_cm-1": 160, "symmetry": "Eu", "allowed_in": "neither Raman nor infrared", "gruneisen_parameter": 1.7, "slope_cm-1_per_GPa": 1.5, "kinetic_energy_and_motion": "Ni 54%, Ti 36%"}, {"frequency_cm-1": 175, "symmetry": "Eg", "allowed_in": "Raman", "gruneisen_parameter": 1.51, "slope_cm-1_per_GPa": 1.5, "kinetic_energy_and_motion": "Ti 98%"}, {"frequency_cm-1": 178, "symmetry": "T1u", "allowed_in": "infrared", "gruneisen_parameter": 1.91, "slope_cm-1_per_GPa": 1.9, "kinetic_energy_and_motion": "Ni 57%, Ti 38%"}, {"frequency_cm-1": 182, "symmetry": "Eu", "allowed_in": "neither Raman nor infrared", "gruneisen_parameter": 1.11, "slope_cm-1_per_GPa": 1.1, "kinetic_energy_and_motion": "Ti 58%, Ni 41%"}, {"frequency_cm-1": 206, "symmetry": "T1g", "allowed_in": "neither Raman nor infrared", "gruneisen_parameter": 2.64, "slope_cm-1_per_GPa": 3.1, "kinetic_energy_and_motion": "Ti 92%"}, {"frequency_cm-1": 216, "symmetry": "T1u", "allowed_in": "infrared", "gruneisen_parameter": 1.52, "slope_cm-1_per_GPa": 1.9, "kinetic_energy_and_motion": "Ni 71%, Ti 16%"}, {"frequency_cm-1": 219, "symmetry": "T2u", "allowed_in": "neither Raman nor infrared", "gruneisen_parameter": 0.93, "slope_cm-1_per_GPa": 1.1, "kinetic_energy_and_motion": "Ti 76%"}, {"frequency_cm-1": 224, "symmetry": "T2g", "allowed_in": "Raman", "gruneisen_parameter": 1.16, "slope_cm-1_per_GPa": 1.5, "kinetic_energy_and_motion": "Ti 84%, Al 16%"}, {"frequency_cm-1": 226, "symmetry": "T2g", "allowed_in": "Raman", "gruneisen_parameter": 1.22, "slope_cm-1_per_GPa": 1.6, "kinetic_energy_and_motion": "Ti 74%, Al 26%"}, {"frequency_cm-1": 234, "symmetry": "T1g", "allowed_in": "neither Raman nor infrared", "gruneisen_parameter": 1.37, "slope_cm-1_per_GPa": 1.8, "kinetic_energy_and_motion": "Ti 62%, Al 38%"}, {"frequency_cm-1": 243, "symmetry": "T1u", "allowed_in": "infrared", "gruneisen_parameter": 0.96, "slope_cm-1_per_GPa": 1.3, "kinetic_energy_and_motion": "Ti 90%"}, {"frequency_cm-1": 248, "symmetry": "A2u", "allowed_in": "neither Raman nor infrared", "gruneisen_parameter": 1.36, "slope_cm-1_per_GPa": 1.9, "kinetic_energy_and_motion": "Ti 82%, Ni 18%"}, {"frequency_cm-1": 255, "symmetry": "T1u", "allowed_in": "infrared", "gruneisen_parameter": 1.15, "slope_cm-1_per_GPa": 1.7, "kinetic_energy_and_motion": "Ti 63%, Ni 24%"}, {"frequency_cm-1": 267, "symmetry": "T2u", "allowed_in": "neither Raman nor infrared", "gruneisen_parameter": 1.17, "slope_cm-1_per_GPa": 1.8, "kinetic_energy_and_motion": "Ti 54%, Al 29%, Ni 16%"}, {"frequency_cm-1": 276, "symmetry": "A2u", "allowed_in": "neither Raman nor infrared", "gruneisen_parameter": 1.46, "slope_cm-1_per_GPa": 2.3, "kinetic_energy_and_motion": "Ni 81%, Ti 18%"}, {"frequency_cm-1": 281, "symmetry": "A1g", "allowed_in": "Raman", "gruneisen_parameter": 1.51, "slope_cm-1_per_GPa": 2.4, "kinetic_energy_and_motion": "Ti 100%"}, {"frequency_cm-1": 318, "symmetry": "T2g", "allowed_in": "Raman", "gruneisen_parameter": 1.91, "slope_cm-1_per_GPa": 3.4, "kinetic_energy_and_motion": "Ti 98%"}, {"frequency_cm-1": 331, "symmetry": "T2u", "allowed_in": "neither Raman nor infrared", "gruneisen_parameter": 1.68, "slope_cm-1_per_GPa": 3.1, "kinetic_energy_and_motion": "Al 50%, Ti 46%"}, {"frequency_cm-1": 332, "symmetry": "T1g", "allowed_in": "neither Raman nor infrared", "gruneisen_parameter": 1.51, "slope_cm-1_per_GPa": 2.9, "kinetic_energy_and_motion": "Al 54%, Ti 46%"}, {"frequency_cm-1": 347, "symmetry": "Eg", "allowed_in": "Raman", "gruneisen_parameter": 1.59, "slope_cm-1_per_GPa": 3.1, "kinetic_energy_and_motion": "Al 98%"}, {"frequency_cm-1": 348, "symmetry": "T1u", "allowed_in": "infrared", "gruneisen_parameter": 1.58, "slope_cm-1_per_GPa": 3.1, "kinetic_energy_and_motion": "Al 63%, Ti 22%, Ni 15%"}, {"frequency_cm-1": 357, "symmetry": "Eu", "allowed_in": "neither Raman nor infrared", "gruneisen_parameter": 1.67, "slope_cm-1_per_GPa": 3.4, "kinetic_energy_and_motion": "Al 90%"}, {"frequency_cm-1": 364, "symmetry": "T2g", "allowed_in": "Raman", "gruneisen_parameter": 1.53, "slope_cm-1_per_GPa": 3.2, "kinetic_energy_and_motion": "Al 58%, Ti 42%"}, {"frequency_cm-1": 393, "symmetry": "T2g", "allowed_in": "Raman", "gruneisen_parameter": 1.32, "slope_cm-1_per_GPa": 2.9, "kinetic_energy_and_motion": "Al 97%"}, {"frequency_cm-1": 396, "symmetry": "T1u", "allowed_in": "infrared", "gruneisen_parameter": 1.44, "slope_cm-1_per_GPa": 3.2, "kinetic_energy_and_motion": "Al 86%"}, {"frequency_cm-1": 454, "symmetry": "A1g", "allowed_in": "Raman", "gruneisen_parameter": 1.3, "slope_cm-1_per_GPa": 3.4, "kinetic_energy_and_motion": "Al 100%"}, {"frequency_cm-1": 456, "symmetry": "A2u", "allowed_in": "neither Raman nor infrared", "gruneisen_parameter": 1.29, "slope_cm-1_per_GPa": 3.3, "kinetic_energy_and_motion": "Al 98%"}, {"frequency_cm-1": 498, "symmetry": "T2u", "allowed_in": "neither Raman nor infrared", "gruneisen_parameter": 1.99, "slope_cm-1_per_GPa": 5.6, "kinetic_energy_and_motion": "N 83%, Ti 16%; stretches Ti–N"}, {"frequency_cm-1": 511, "symmetry": "T1u", "allowed_in": "infrared", "gruneisen_parameter": 1.69, "slope_cm-1_per_GPa": 4.9, "kinetic_energy_and_motion": "N 94%; stretches Ti–N"}, {"frequency_cm-1": 535, "symmetry": "T1u", "allowed_in": "infrared", "gruneisen_parameter": 1.67, "slope_cm-1_per_GPa": 5.1, "kinetic_energy_and_motion": "N 88%; stretches Ti–N"}, {"frequency_cm-1": 536, "symmetry": "Eu", "allowed_in": "neither Raman nor infrared", "gruneisen_parameter": 1.56, "slope_cm-1_per_GPa": 4.8, "kinetic_energy_and_motion": "N 97%; stretches Ti–N"}, {"frequency_cm-1": 548, "symmetry": "A2u", "allowed_in": "neither Raman nor infrared", "gruneisen_parameter": 1.51, "slope_cm-1_per_GPa": 4.7, "kinetic_energy_and_motion": "N 99%; stretches Ti–N"}], "bulk_modulus_GPa": 176}, "ground_state": {"method": "r²SCAN", "program": "dft", "energy_above_hull_meV_per_atom": 0, "magnetic_order": "none"}, "notes_on_the_results": {"notes": ["If it's really a metal, free electrons largely hide the infrared lines.", "A separate calculation of its harmonic spectrum, by frozen waves, found no imaginary mode at its own wavevectors."]}, "run_times": {"this_property": ["r²SCAN relaxation in a fixed cell, 3 runs (28 atoms, 6×6×6 k-mesh): from 16 s (4 steps) to 65 s (3 steps) on 16 vCPUs, summing to 2.1 min.", "r²SCAN DFPT Γ-point phonons with their ground state, 3 runs (28 atoms, 6×6×6 k-mesh): 31 to 63 min each on 16 vCPUs, summing to 2.3 h.", "Together these used 38 vCPU-hours."]}}